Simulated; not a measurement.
{"formula": "KNaPb2As2", "space_group": "P3m1", "property": "Bader charges", "method": {"name": "r²SCAN+rVV10, with Bader's analysis of the density", "program": "our DFT code", "known_error": "In our tests on over 100 crystals, our DFT code's and VASP's mean charges of an element differed by 0.01 e in the median, and by about 0.3 e at most, in perchlorates, where our DFT code's match a calculation with all the electrons."}, "notes": ["Sites are numbered by element in the order of the structure's list, and are given only where an element's atoms differ by 0.05 e or more.", "A Bader charge is not an oxidation state: in a salt it's usually smaller, and in an alloy it also counts how the atoms share the space.", "Our own script averages the atoms' charges, and gives any maximum of the density on a bond between two like atoms of a non-metal or metalloid to those atoms.", "The values leave out spin–orbit coupling.", "The remaining notes are on the crystal's structure and ground state.", "The ground state's two gaps alone don't show whether spin–orbit coupling has inverted the bands.", "Without spin–orbit coupling, the gap in r²SCAN+rVV10 of a compound of Pb, Bi or Po can be far wider than the real one, as it is in PbTe and Bi₂Te₃.", "With spin–orbit coupling a gap in r²SCAN+rVV10 is usually too narrow, unless the bands are inverted, so it needn't be nearer the real one than the gap without."], "structure": {"cell": {"a": 4.234, "c": 11.655}, "sites": [["K", "1a", 0, 0, 0], ["Na", "1b", "1/3", "2/3", 0.4968], ["Pb", "1c", "2/3", "1/3", 0.2971], ["Pb", "1c", "2/3", "1/3", 0.7618], ["As", "1a", 0, 0, 0.642], ["As", "1b", "1/3", "2/3", 0.179]], "relaxed_in": "r²SCAN+rVV10", "starting_structure": "a calculated one from the Open Quantum Materials Database"}, "values": {"mean_charges_e": {"K": 0.74, "Na": 0.83, "Pb": 0.2, "As": -0.99}, "charges_of_unlike_sites_e": {"As1": -1.01, "As2": -0.96}, "mean_basin_volumes_Å3": {"K": 23.0, "Na": 10.3, "Pb": 37.7, "As": 36.1}}, "ground_state": {"method": "r²SCAN+rVV10", "program": "our DFT code", "energy_above_hull_meV_per_atom": 2, "magnetic_order": "none"}, "run_times": {"this_property": ["Our DFT code, r²SCAN+rVV10 single point with Bader charges (6 atoms, 243 k-points): 24 s on 4 vCPUs (Intel Xeon)."]}}